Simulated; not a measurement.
{"formula": "MnFe8", "space_group": "I4/mmm", "property": "magnetocrystalline anisotropy and orbital moments", "method": {"name": "r²SCAN with spin–orbit coupling, in the projected form, by second variation, summed by tetrahedra, without the spins' canting", "program": "dft", "known_error": "On 20 ferromagnetic metals in our tests, given their measured structures and orders, it had the measured easy direction for 16 and the anisotropy constant within a factor of two for 10, but another order can reverse its sign. r²SCAN has no unique form for spins that can tilt. On 60 random magnets with small cells, in the DFT code but with smearing, older PAW data and coarser k-meshes, the spin–orbit part in its multicollinear form, which we trust less, differed from the projected form's by a median of 21%, and had the other sign for 6."}, "notes": ["These values belong to the calculated collinear order, which may well not be the real one, and another order would have others.", "In the calculated order, spins are parallel out to 2.49 Å, and opposed in all of the Fe1–Mn pairs at 2.53 Å and in none of the Fe1–Fe2 pairs at 2.78 Å. An element's sites are numbered as they come in the structure. The real crystal's pattern can be another.", "The anisotropy is for 0 K, and includes the dipolar energy. We haven't tested the orbital moments against measurements.", "The remaining notes are on the crystal's structure and ground state.", "r²SCAN puts the magnetic metals Cr, Fe and Co too low in energy beside many of their compounds, so one that has been made can seem unstable, most of all where that element is among its competing phases.", "r²SCAN can give a metal moments that are too large, or that the real one lacks, and can choose the wrong order."], "caution": "The crystal's structure or ground state is in some doubt; see the notes after the results.", "structure": {"cell": {"a": 8.434, "c": 3.007}, "sites": [["Mn", "2a", 0, 0, 0], ["Fe", "8h", 0.3297, 0.3297, 0], ["Fe", "8i", 0.3335, 0, 0]], "relaxed_in": "r²SCAN", "starting_structure": "a calculated one from the Alexandria database"}, "values": {"anisotropy_constant_MJ_per_m3": -0.19, "anisotropy_energy_meV_per_magnetic_atom": -0.014, "easy_plane_at_right_angles_to": "c", "direction_is_clear_of_the_k_point_error": true, "field_that_turns_it_out_of_the_plane_T": 0.26, "spin_magnetisation_T": 1.84, "orbital_moments_μB": {"spins along c": {"Mn": 0.003, "Fe1": 0.049, "Fe2": 0.047}, "spins along a": {"Mn": 0.007, "Fe1": 0.048, "Fe2": 0.049}}}, "ground_state": {"method": "r²SCAN", "program": "dft", "energy_above_hull_meV_per_atom": 47, "magnetic_order": "ferrimagnetic"}, "notes_on_the_results": {"notes": ["Spin–orbit coupling is added to the collinear state by second variation. In r²SCAN the spin moments within atomic spheres are Mn −3.57, Fe1 2.68, Fe2 2.72 μB. The magnetic atoms are taken to be those of Mn, Fe1 and Fe2.", "The spins lie in the plane at right angles to c. Along c they cost 0.0138 meV per magnetic atom more, so K = −0.186 MJ/m³, to within about 0.028 from the k-points and how they are summed.", "In meV per magnetic atom, the energy along a less that along c is made of −0.040 from spin–orbit coupling in second variation with smearing, +0.000 from removing the smearing and +0.026 from the dipolar fields between the atoms (without a sample's shape). Half the change in each element's spin–orbit energy is Mn +0.010, Fe −0.050. That splits what two elements cause together equally between them, and would add up to the first part if second order were exact.", "Orbital moments are means over a site's atoms, projected on orthogonalised (Löwdin) atomic orbitals, in second variation, and positive where parallel to the atom's spin.", "As a magnet it has no easy axis, and so no magnetic hardness.", "The dipolar part is summed over the spin density of the run without spin–orbit coupling. It leaves out each atom's field on itself, taking an atom to be all the points that lie nearest to it.", "In its projected form, r²SCAN sees the spin density only along the direction that is being tested, so a tilt of the spins away from that direction has no exchange field. Symmetry lets the spins cant when they lie along some of these directions. The projected form leaves out the energy of that canting, which can exceed the whole anisotropy, and reverse its sign.", "The finest k-mesh has 3,000 points. The directions' energies are summed on it by tetrahedra, which have no smearing but converge more slowly with the k-mesh. The density, the spin and orbital moments and the elements' shares have a Gaussian smearing of 0.1 eV. The PAW data and the cutoff, of 561 eV, are the defaults of the DFT code.", "The remaining notes are on the crystal's structure and ground state.", "The crystal's relaxation moved far from the starting structure."]}, "run_times": {"this_property": ["r²SCAN single point (9 atoms, 375 k-points, spin-polarised): 17 s on 4 vCPUs (Intel Xeon).", "NumPy and SciPy, dipolar sum over the spin density: 4 s on 4 vCPUs (Intel Xeon).", "r²SCAN single point with force-theorem magnetic anisotropy, continued from the converged state (9 atoms, 375 k-points, 3,000-point k-mesh for the non-self-consistent bands, spin-polarised): 2.6 min on 4 vCPUs (Intel Xeon).", "Together these used 12 vCPU-minutes."]}}